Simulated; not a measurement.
{"material": "amorphous SiO₂/largely crystalline HfO₂ with an oxide layer of 75% Y and 25% Mg", "family": "dipole layers between amorphous silica and largely crystalline hafnia", "design": {"dopant": "Mg", "codopant": "Y", "share": 75}, "added_cations_1e14_per_cm2": {"Mg": 1.81, "Y": 5.44}, "method": "Learned potentials made this structure. NEP89 quenched the two films, and PET-MAD relaxed them, and then, with every mass set to 25 u, melted the middle of the stack at 5000 K, held it at 3200 K for 4.5 ps, cooled it to 1400 K in 9 ps and then to 100 K, and relaxed it. r²SCAN at 500 eV (PAW, Γ point, dipole correction) then relaxed it for up to 12 steps, towards 0.12 eV/Å. Atoms tagged 0 stayed where the potentials put them, and those tagged 2 moved as one body. The undoped stacks' and crystalline oxides' values were calculated beforehand in the DFT code, with the same PAW files. A threshold shift is the vacuum step of a blank, which is the same stack with a layer of HfO₂, less this stack's.", "check_against_measurements": "This method missed its check: for six elements, differences between mean shifts were 0.32 V off, where 0.25 was allowed and predicting no change gives 0.44. That supports a large change's direction, and not its size. The other quantities are unchecked. Measured with Y alone, in other stacks: −0.14 V for 0.1 nm of its oxide, and −0.22 V for 0.7 nm (Zheng et al., IEEE Transactions on Electron Devices, 2022).", "limits": "There is no silicon channel, gate metal or fixed charge, and the layer was put at the interface by hand. The potentials have no explicit long-range electrostatics. PET-MAD's energies favour large dipoles more than r²SCAN's do, so it probably exaggerates differences between layers. The slab's free faces can set its gap. The melt's height is fixed by an assumed volume for each oxide, which the added thickness mostly repeats.", "note": "This is one small glass. Its step scatters from glass to glass by 0.6 to 1.2 V, depending on the layer, so only the mean of many is a prediction. A state's shares are as the DFT code divides it among the atoms, and another division would give other shares.", "zero_of_the_shifts": "The blank only adds HfO₂ to HfO₂, which should shift nothing, yet its vacuum step lies 0.26 ± 0.05 V from that of the stack with no layer, for an unknown cause. So the zero of these shifts is unsure by about that much, and those from the blank were mostly more negative than the measured ones.", "threshold_shift_of_all_cells_V": {"mean": -0.417, "standard_error": 0.074, "cells": 127, "mean_from_the_stack_with_no_layer": -0.151}, "r2SCAN": {"vacuum_step_hafnia_less_silica_eV": -2.118, "slab_gap_eV": 3.497, "highest_filled_state_shares": {"Si": 0.04, "O": 0.94, "Hf": 0.0, "Mg": 0.01, "Y": 0.0}, "lowest_empty_state_shares": {"Si": 0.0, "O": 0.41, "Hf": 0.58, "Mg": 0.01, "Y": 0.0}, "threshold_shift_V": 0.339, "largest_force_left_eV_per_angstrom": 0.088, "dopants": {"Mg": {"effective_coordination_number": 3.5, "oxygen_bond_angstrom": 2.017, "share_of_its_oxygens_on_Si": 0.43, "share_of_its_oxygens_on_Hf": 0.57}, "Y": {"effective_coordination_number": 5.29, "oxygen_bond_angstrom": 2.266, "share_of_its_oxygens_on_Si": 0.41, "share_of_its_oxygens_on_Hf": 0.67}}, "Si_O_Si_bridges": 42, "oxygens_on_one_Si": 12, "O_O_bonds": 0}, "structure_from_the_learned_potentials": {"cell_angstrom": [10.5, 10.5, 29.0], "elements": "Si O O Si O O O O O O O O O O Si O O O O Si O Si O Si O O O Si O O Si O Si Si O O O O O Si O O Si Si Si Si Si O O O O O O Si Si O O O Si Si Si Si O O O O O O Si Si O O O O O Hf O O Hf Hf O O O Hf Hf O Hf O Hf O O Hf O O O O O O O O O O Hf Hf O Hf O Hf Hf Hf O O Hf O O O O O O O O Hf O O O O O O Hf O O Hf O Hf Hf O Hf O Hf Hf Hf O O O O O O O Mg Mg O Y Y O O O Y O Y O Y Y O", "tags": "0110000011001011011111110101001001100110111010111110011011000011000001101222211212122212221112222212212111211111211122111211212112221111222121221111111111111111111", "positions_angstrom": [[5.218, 5.362, 7.991], [0.866, 4.891, 11.954], [8.379, 3.709, 9.228], [4.324, 3.213, 6.102], [1.137, 1.319, 5.918], [6.629, 0.207, 6.12], [0.399, 10.289, 8.072], [4.559, 6.758, 7.432], [1.918, 2.745, 10.593], [3.175, 1.465, 15.186], [2.836, 3.386, 5.46], [2.194, 7.564, 6.648], [0.714, 8.947, 10.319], [7.838, 1.337, 8.238], [1.069, 2.927, 9.225], [9.286, 5.934, 10.232], [4.456, 1.588, 6.231], [8.963, 8.991, 9.753], [5.901, 5.645, 12.21], [9.585, 9.29, 14.188], [5.384, 5.257, 9.599], [4.38, 9.861, 9.443], [3.494, 0.211, 10.411], [7.475, 1.23, 14.644], [0.028, 6.51, 5.5], [9.822, 9.708, 12.601], [10.154, 7.907, 7.653], [9.951, 5.777, 11.731], [5.563, 3.87, 5.226], [4.366, 4.037, 7.525], [2.091, 1.654, 13.956], [4.326, 9.26, 6.28], [7.028, 4.199, 5.928], [9.49, 4.864, 9.07], [10.063, 7.351, 12.037], [3.38, 8.829, 8.644], [7.637, 2.713, 6.136], [5.543, 8.98, 10.222], [7.536, 2.115, 13.223], [1.472, 2.885, 6.197], [3.589, 4.606, 11.396], [7.699, 8.582, 11.84], [6.203, 9.334, 11.643], [0.607, 7.782, 6.33], [2.204, 3.879, 11.759], [0.201, 0.11, 6.451], [9.399, 8.701, 11.34], [5.892, 3.144, 11.284], [0.464, 9.544, 15.034], [8.897, 7.871, 14.624], [5.43, 8.745, 12.926], [1.792, 2.91, 7.788], [9.182, 0.542, 6.139], [5.224, 4.688, 11.143], [8.664, 2.128, 9.359], [9.522, 5.233, 7.549], [8.179, 1.73, 10.83], [10.277, 1.934, 9.29], [10.381, 8.952, 8.885], [7.81, 1.194, 6.636], [5.103, 0.162, 6.672], [3.623, 8.076, 7.219], [0.512, 4.421, 9.359], [8.67, 0.081, 14.742], [5.194, 0.178, 8.28], [0.514, 9.245, 5.616], [6.644, 5.122, 7.223], [0.252, 3.848, 5.724], [9.777, 5.136, 5.962], [6.84, 1.915, 11.726], [2.355, 3.096, 13.168], [8.309, 4.967, 5.24], [3.135, 8.223, 16.419], [5.431, 8.528, 21.949], [5.432, 5.809, 21.765], [1.934, 7.064, 23.346], [1.933, 5.81, 21.765], [0.57, 1.984, 14.563], [8.878, 1.303, 19.824], [5.429, 1.808, 23.338], [7.744, 9.926, 19.872], [3.679, 0.515, 23.703], [10.259, 7.201, 19.885], [7.18, 9.646, 22.235], [0.181, 4.401, 22.252], [1.928, 3.283, 21.956], [5.44, 6.128, 16.334], [7.178, 2.955, 23.772], [8.928, 1.808, 23.341], [8.931, 3.286, 21.96], [3.637, 9.832, 20.051], [3.566, 1.532, 17.169], [5.274, 2.154, 17.883], [7.18, 8.21, 23.769], [1.924, 0.56, 21.752], [8.935, 5.814, 21.771], [8.928, 0.561, 21.752], [1.933, 8.53, 21.948], [8.398, 7.056, 18.134], [0.179, 2.955, 23.774], [5.429, 0.557, 21.751], [0.482, 1.926, 19.644], [3.681, 4.398, 22.245], [1.796, 0.202, 19.562], [8.815, 1.463, 17.884], [3.956, 8.626, 18.36], [3.682, 8.212, 23.767], [1.75, 6.682, 19.843], [1.888, 3.447, 19.29], [9.047, 6.137, 16.265], [3.717, 4.343, 20.125], [1.855, 8.482, 18.742], [5.432, 7.062, 23.348], [7.234, 2.335, 19.834], [7.261, 5.583, 15.457], [4.469, 10.21, 17.246], [7.178, 0.514, 23.708], [3.684, 5.767, 23.72], [5.772, 7.773, 15.258], [5.742, 4.766, 17.858], [1.728, 0.278, 17.482], [3.682, 9.646, 22.231], [7.152, 5.085, 20.127], [3.147, 1.791, 19.352], [7.182, 5.767, 23.725], [8.956, 4.615, 17.748], [8.932, 8.533, 21.957], [0.003, 9.9, 20.149], [9.124, 8.725, 19.076], [5.431, 3.282, 21.953], [0.189, 5.768, 23.728], [1.928, 1.808, 23.339], [3.812, 5.363, 15.655], [5.221, 5.68, 19.558], [1.22, 8.666, 16.711], [0.256, 4.593, 20.148], [0.183, 9.648, 22.233], [0.176, 0.513, 23.708], [8.934, 7.065, 23.353], [9.001, 5.574, 19.505], [7.181, 4.4, 22.25], [3.716, 7.092, 19.925], [3.679, 2.956, 23.769], [0.186, 8.211, 23.767], [8.175, 2.41, 15.551], [2.213, 0.355, 13.062], [9.882, 9.446, 17.454], [6.066, 0.641, 14.974], [1.935, 10.195, 11.299], [5.272, 1.735, 19.893], [1.981, 5.401, 18.4], [7.213, 3.057, 17.6], [10.24, 0.978, 16.403], [5.389, 7.245, 18.105], [8.866, 5.114, 12.711], [2.004, 3.051, 17.318], [6.951, 7.002, 13.481], [0.471, 6.872, 16.612], [9.444, 3.44, 13.931], [6.185, 0.458, 11.791], [1.821, 5.01, 16.24], [4.619, 9.544, 14.903], [10.228, 4.796, 15.327]]}, "structure_after_r2SCAN": {"cell_angstrom": [10.5, 10.5, 29.0], "elements": "Si O O Si O O O O O O O O O O Si O O O O Si O Si O Si O O O Si O O Si O Si Si O O O O O Si O O Si Si Si Si Si O O O O O O Si Si O O O Si Si Si Si O O O O O O Si Si O O O O O Hf O O Hf Hf O O O Hf Hf O Hf O Hf O O Hf O O O O O O O O O O Hf Hf O Hf O Hf Hf Hf O O Hf O O O O O O O O Hf O O O O O O Hf O O Hf O Hf Hf O Hf O Hf Hf Hf O O O O O O O Mg Mg O Y Y O O O Y O Y O Y Y O", "tags": "0110000011001011011111110101001001100110111010111110011011000011000001101222211212122212221112222212212111211111211122111211212112221111222121221111111111111111111", "positions_angstrom": [[5.218, 5.362, 7.991], [0.755, 4.921, 11.956], [8.363, 3.747, 9.235], [4.324, 3.213, 6.102], [1.137, 1.319, 5.918], [6.629, 0.207, 6.12], [0.399, 10.289, 8.072], [4.559, 6.758, 7.432], [1.858, 2.768, 10.602], [3.047, 1.52, 15.111], [2.836, 3.386, 5.46], [2.194, 7.564, 6.648], [0.722, 8.948, 10.293], [7.838, 1.337, 8.238], [1.042, 2.944, 9.213], [9.268, 6.007, 10.189], [4.456, 1.588, 6.231], [8.946, 9.036, 9.731], [5.777, 5.691, 12.217], [9.446, 9.42, 14.14], [5.357, 5.286, 9.597], [4.353, 9.881, 9.426], [3.473, 0.252, 10.381], [7.361, 1.376, 14.598], [0.028, 6.51, 5.5], [9.69, 9.802, 12.552], [10.154, 7.907, 7.653], [9.874, 5.862, 11.706], [5.563, 3.87, 5.226], [4.366, 4.037, 7.525], [1.964, 1.738, 13.889], [4.326, 9.26, 6.28], [7.028, 4.199, 5.928], [9.477, 4.895, 9.069], [10.007, 7.428, 12.029], [3.38, 8.829, 8.644], [7.637, 2.713, 6.136], [5.498, 8.997, 10.212], [7.434, 2.232, 13.174], [1.472, 2.885, 6.197], [3.487, 4.685, 11.339], [7.617, 8.613, 11.801], [6.14, 9.399, 11.621], [0.607, 7.782, 6.33], [2.122, 3.938, 11.732], [0.201, 0.11, 6.451], [9.301, 8.751, 11.326], [5.784, 3.193, 11.256], [0.322, 9.706, 14.974], [8.772, 7.995, 14.586], [5.36, 8.845, 12.91], [1.792, 2.91, 7.788], [9.182, 0.542, 6.139], [5.13, 4.737, 11.128], [8.638, 2.163, 9.349], [9.522, 5.233, 7.549], [8.12, 1.792, 10.817], [10.248, 1.954, 9.282], [10.381, 8.952, 8.885], [7.81, 1.194, 6.636], [5.103, 0.162, 6.672], [3.623, 8.076, 7.219], [0.494, 4.441, 9.361], [8.521, 0.199, 14.69], [5.194, 0.178, 8.28], [0.514, 9.245, 5.616], [6.644, 5.122, 7.223], [0.252, 3.848, 5.724], [9.777, 5.136, 5.962], [6.763, 1.988, 11.679], [2.3, 3.186, 13.152], [8.309, 4.967, 5.24], [3.004, 8.412, 16.363], [5.25, 8.786, 21.865], [5.251, 6.067, 21.681], [1.753, 7.321, 23.263], [1.752, 6.068, 21.681], [0.454, 2.104, 14.496], [8.71, 1.528, 19.733], [5.248, 2.066, 23.254], [7.556, 10.144, 19.814], [3.498, 0.773, 23.619], [10.076, 7.441, 19.787], [6.999, 9.904, 22.151], [0.0, 4.659, 22.169], [1.747, 3.541, 21.872], [5.322, 6.304, 16.289], [6.996, 3.213, 23.688], [8.747, 2.066, 23.257], [8.749, 3.544, 21.876], [3.456, 10.059, 19.98], [3.416, 1.708, 17.085], [5.116, 2.362, 17.784], [6.999, 8.468, 23.685], [1.743, 0.818, 21.668], [8.754, 6.072, 21.687], [8.746, 0.819, 21.668], [1.752, 8.788, 21.865], [8.232, 7.257, 18.04], [-0.003, 3.213, 23.69], [5.248, 0.815, 21.667], [0.304, 2.161, 19.502], [3.499, 4.656, 22.161], [1.621, 0.422, 19.473], [8.582, 1.559, 17.804], [3.801, 8.823, 18.307], [3.501, 8.47, 23.684], [1.561, 6.892, 19.75], [1.727, 3.67, 19.171], [8.918, 6.311, 16.189], [3.532, 4.565, 20.042], [1.692, 8.7, 18.67], [5.25, 7.32, 23.264], [7.079, 2.586, 19.738], [7.128, 5.718, 15.41], [4.333, 10.4, 17.217], [6.996, 0.771, 23.624], [3.503, 6.024, 23.636], [5.693, 7.948, 15.25], [5.596, 4.951, 17.816], [1.568, 0.484, 17.404], [3.5, 9.904, 22.147], [6.979, 5.329, 20.066], [2.976, 2.007, 19.258], [7.001, 6.025, 23.641], [8.807, 4.796, 17.701], [8.751, 8.791, 21.873], [-0.191, 10.145, 20.056], [8.931, 8.946, 18.982], [5.25, 3.54, 21.87], [0.008, 6.025, 23.644], [1.746, 2.066, 23.256], [3.705, 5.555, 15.574], [5.047, 5.892, 19.485], [1.086, 8.851, 16.638], [0.11, 4.852, 20.06], [0.001, 9.906, 22.149], [-0.005, 0.771, 23.624], [8.753, 7.323, 23.269], [8.825, 5.797, 19.423], [6.999, 4.658, 22.166], [3.526, 7.299, 19.853], [3.497, 3.214, 23.685], [0.004, 8.469, 23.683], [8.093, 2.552, 15.489], [2.056, 0.456, 12.973], [9.751, 9.628, 17.385], [5.943, 0.83, 14.957], [1.869, 10.286, 11.205], [5.114, 1.948, 19.792], [1.816, 5.619, 18.296], [7.06, 3.242, 17.498], [10.077, 1.149, 16.348], [5.233, 7.436, 18.057], [8.745, 5.238, 12.662], [1.892, 3.27, 17.206], [6.827, 7.072, 13.441], [0.332, 7.061, 16.522], [9.352, 3.576, 13.861], [6.133, 0.521, 11.755], [1.701, 5.227, 16.13], [4.527, 9.691, 14.874], [10.088, 4.947, 15.275]]}, "run_times": ["melt and quench of 2 cells with the learned potential PET-MAD, 64 runs (163 atoms): 2,088 to 6,359 s each on 4 vCPUs (AMD EPYC, Intel Xeon).", "r²SCAN relaxation, 127 runs (163 atoms): 118 to 863 s each on 16 vCPUs (AMD EPYC, Intel Xeon).", "HSE06 single point, 4 runs (163 atoms): 732 to 803 s each on 16 vCPUs (AMD EPYC, Intel Xeon)."]}